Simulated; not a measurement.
{"formula": "BaZrS3", "space_group": "Cc", "property": "electric field gradients and quadrupole couplings", "method": {"name": "r²SCAN+rVV10", "program": "dft", "known_error": "In our tests on 74 crystals, 83 quadrupole couplings of various elements lay typically 10% from the measured ones, and within 25% four times in five, though small ones can be far off."}, "notes": ["The gradients are for atoms at rest. Vzz is the tensor's principal value of largest size. A coupling is the size of eQVzz/h, for the isotope's tabulated quadrupole moment Q (Stone, IAEA, INDC(NDS)-0833, 2021). A site's number counts its element's sites in the structure's order."], "caution": "The crystal's structure or ground state is in some doubt; see the notes after the results.", "structure": {"cell": {"a": 6.899, "b": 11.895, "c": 6.325, "beta": 100.16}, "sites": [["Ba", "4a", 0, 0.172, 0], ["Zr", "4a", 0.0069, 0.4921, 0.7363], ["S", "4a", 0.0054, 0.3299, 0.4853], ["S", "4a", 0.2498, 0.0826, 0.442], ["S", "4a", 0.2639, 0.4161, 0.045]], "relaxed_in": "r²SCAN+rVV10", "starting_structure": "a calculated one from the Alexandria database"}, "values": {"sites": {"Ba": {"Vzz_1e21_V_per_m2": 5.53, "asymmetry": 0.64, "isotope": "137Ba", "quadrupole_coupling_size_MHz": 31.5, "highest_NQR_line_MHz": 16.8}, "Zr": {"Vzz_1e21_V_per_m2": -6.31, "asymmetry": 0.46, "isotope": "91Zr", "quadrupole_coupling_size_MHz": 26.8, "highest_NQR_line_MHz": 7.76}, "S1": {"Vzz_1e21_V_per_m2": 2.37, "asymmetry": 0.14, "Vzz_axis": "at 81° to its shortest bond (to Zr)", "isotope": "33S", "quadrupole_coupling_size_MHz": 3.98, "highest_NQR_line_MHz": 1.99}, "S2": {"Vzz_1e21_V_per_m2": 1.06, "asymmetry": 0.69, "Vzz_axis": "at 80° to its shortest bond (to Zr)", "isotope": "33S", "quadrupole_coupling_size_MHz": 1.78, "highest_NQR_line_MHz": 0.957}, "S3": {"Vzz_1e21_V_per_m2": 0.94, "asymmetry": 0.59, "Vzz_axis": "at 39° to its shortest bond (to Zr)", "isotope": "33S", "quadrupole_coupling_size_MHz": 1.57, "highest_NQR_line_MHz": 0.83}}}, "ground_state": {"method": "r²SCAN+rVV10", "program": "dft", "energy_above_hull_meV_per_atom": 66, "magnetic_order": "none"}, "notes_on_the_results": {"notes": ["By Löwdin's projections, S1's p orbital along the axis of Vzz holds 1.55 electrons, and the two across it 1.59 each on average; S2's p orbital along the axis of Vzz holds 1.56 electrons, and the two across it 1.58 each on average; S3's p orbital along the axis of Vzz holds 1.56 electrons, and the two across it 1.58 each on average. These counts move charge from anions to cations, so they compare only between sites with like neighbours, and to about 0.03 electron. In our tests an imbalance of under 0.2 electron followed the gradient poorly.", "The remaining notes are on the crystal's structure and ground state.", "The crystal lies 66 meV per atom above another structure of this formula, one from the Materials Project in space group Pnma.", "At its size, the gap in r²SCAN+rVV10 is typically 20 to 40% too narrow, by our tests, and can be under half the real one."]}, "run_times": {"this_property": ["r²SCAN+rVV10 single point with electric field gradients (10 atoms, 160 k-points): 14 s on 16 vCPUs (Intel Xeon).", "r²SCAN+rVV10 single point (10 atoms, 160 k-points): 7 s on 16 vCPUs (AMD EPYC).", "Together these used 5.6 vCPU-minutes."]}}